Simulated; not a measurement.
{"formula": "Li2HfTiIr2Sn2", "space_group": "P-4m2", "property": "band gap", "method": {"name": "HSE06, without phonons or spin–orbit coupling, but for the values that name the coupling", "program": "dft", "known_error": "In our tests on nine compounds of Pd, Pt or Ir without moments, none an oxide, fluoride or chloride, HSE06 missed the measured gap by 0.3 eV on average, either way."}, "notes": ["In our tests on eight semiconductors of Ru or Ir, HSE06's gaps were 0.3 eV wider than measured on average, and r²SCAN's were the nearer in six.", "HSE06's band edges were sought on its k-mesh, at points where the ground state's bands lie at or near their edges, and where its own levels pointed to a narrower gap. So a place that symmetry doesn't fix is usually taken from those bands, and is only rough.", "The change that spin–orbit coupling makes to the gap is from HSE06 made self-consistent with it.", "Coordinates of k are in the reciprocal axes of the conventional cell."], "values": {"band_gap_eV": 1.75, "gap_type": "indirect", "valence_top_at": "R", "conduction_bottom_at": "M", "least_direct_gap_eV": 2.09, "least_direct_gap_at": "near k = (0.48, 0, 0.5)", "band_gap_with_spin_orbit_eV": 1.73, "least_direct_gap_with_spin_orbit_eV": 2.04}, "structure": {"cell": {"a": 4.491, "c": 6.358}, "sites": [["Li", "2g", 0, 0.5, 0.2632], ["Hf", "1a", 0, 0, 0], ["Ti", "1c", 0.5, 0.5, 0.5], ["Ir", "2g", 0, 0.5, 0.7445], ["Sn", "1b", 0.5, 0.5, 0], ["Sn", "1d", 0, 0, 0.5]], "relaxed_in": "r²SCAN", "starting_structure": "a calculated one from the Open Quantum Materials Database"}, "ground_state": {"method": "r²SCAN", "program": "dft", "energy_above_hull_meV_per_atom": 4, "band_gap_eV": 1.21, "band_gap_with_spin_orbit_eV": 1.19, "magnetic_order": "none"}, "run_times": {"this_property": ["HSE06 single point with band energies, 2 runs (8 atoms): 11 s (32 k-points, bands at 1 k-point) and 13 s (108 k-points, bands at 7 k-points) on 16 vCPUs.", "HSE06+SOC single point with band energies (8 atoms, 32 k-points, bands at 1 k-point): 76 s on 16 vCPUs (Intel Xeon).", "Together these used 27 vCPU-minutes."]}}